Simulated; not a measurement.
{"formula": "Mg3Ga2Al2", "space_group": "Immm", "property": "Bader charges", "method": {"name": "r²SCAN, with Bader's analysis of the density", "program": "our DFT code", "known_error": "In our tests on over 100 crystals, our DFT code's and VASP's mean charges of an element differed by 0.01 e in the median, and by about 0.3 e at most, in perchlorates, where our DFT code's match a calculation with all the electrons."}, "notes": ["Sites are numbered by element in the order of the structure's list, and are given only where an element's atoms differ by 0.05 e or more.", "A Bader charge is not an oxidation state: in a salt it's usually smaller, and in an alloy it also counts how the atoms share the space.", "Our own script averages the atoms' charges, and gives any maximum of the density on a bond between two like atoms of a non-metal or metalloid to those atoms.", "Electrons between the atoms, as in an electride, count as an atom's unless the density has a maximum there."], "values": {"mean_charges_e": {"Mg": 1.5, "Ga": -1.9, "Al": -0.34}, "charges_of_unlike_sites_e": {"Mg1": 1.55, "Mg2": 1.47}, "mean_basin_volumes_Å3": {"Mg": 7.1, "Ga": 32.5, "Al": 22.0}}, "structure": {"cell": {"a": 3.095, "b": 4.479, "c": 18.791}, "sites": [["Mg", "2a", 0, 0, 0], ["Mg", "4j", 0.5, 0, 0.2964], ["Ga", "4j", 0.5, 0, 0.1451], ["Al", "4i", 0, 0, 0.4299]], "relaxed_in": "r²SCAN", "starting_structure": "a calculated one from the Alexandria database"}, "ground_state": {"method": "r²SCAN", "program": "our DFT code", "energy_above_hull_meV_per_atom": 59, "magnetic_order": "none"}, "run_times": {"this_property": ["Our DFT code, r²SCAN single point with Bader charges (7 atoms, 720 k-points): 22 s on 4 vCPUs (AMD EPYC)."]}}